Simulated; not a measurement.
{"material": "I-42m V₃S(100) on P-6m2 WN(10-10)", "family": "joints between two conductors", "design": {"substrate": "WN", "film": "V3S", "fit": 1}, "method": "One abrupt interface between two stoichiometric slabs in vacuum, at 0 K, with the film strained to the substrate. Indices are on the axes of each space group's standard setting. Each crystal was relaxed beforehand in r²SCAN+rVV10 in VASP. The learned potential PET-MAD ranked its faces and endings, and with D3 chose the arrangement, and but for magnetic metals and some other magnets set the film's thinning and inner displacements and each slab's far face, which DFT holds as they are. r²SCAN+rVV10 in our DFT code (PAW, 480 eV, dipole correction) relaxed up to 6 Å on each side of the interface, and the same atoms of each slab alone, for up to three pairs of endings. The values are those of the pair with the highest work of separation less the cost of its two cuts, which is the potential's less what the bare slabs gain in DFT.", "check_against_measurements": {"summary": "The works were compared with published values for 30 pairs. The 6 pairs of solid elements, whose values rest on estimated surface energies, were 0.27 J/m² off (root mean square), but the 24 of a metal on a carbide, nitride or boride, mostly measured as liquid drops and then raised by 28% (the median by which the solid metals' calculated surface energies exceed their liquids' measured surface tensions), were 1.3 J/m² too high on average, and their differences hardly beat predicting none (1.15 against 1.26 J/m²). The work functions of 41 faces, nearly all of elements, were 0.31 eV off, and 0.11 eV too low on average. Works between other compounds, and the distance, are unchecked. About a fifth of the library was added after this comparison: most of its magnets, ordered alloys and semimetals, every crystal of over 24 atoms, and those with Pr, Nd or a noble gas.", "properties": {"work of separation": {"bar": "missed, with an error in a change of 1.18 J/m², against a bar of 0.45 and 1.44 for predicting no change", "least_change_taken_as_resolved": "1.45 J/m²"}, "contact potential": {"bar": "missed, with an error in a change of 0.41 eV, against a bar of 0.30 and 0.82 for predicting no change", "least_change_taken_as_resolved": "0.45 eV"}}}, "warnings": ["Nothing tests how far the two crystals would react in time, or whether this interface could be grown. Other faces, endings or oxygen contents can give very different values."], "caution": "Some of these results are doubtful; see the notes after them.", "substrate": {"formula": "WN", "space_group": "P-6m2", "lattice_lengths_A": [2.845, 2.845, 2.888], "face": "(10-10)", "cells_in_the_ending": 1, "outer_planes_before_relaxing": "N, W at 0.8 Å, N at 2.5 Å", "on_the_relaxed_bare_face": "each element's outermost atom lies at a depth of 0.0 Å for N and 0.7 Å for W", "bare_work_function_eV": 5.08}, "film": {"formula": "V3S", "space_group": "I-42m", "lattice_lengths_A": [9.382, 9.382, 4.521], "face": "(100)", "cells_in_the_ending": 1, "outer_planes_before_relaxing": "V₂, V₂S₂ at 0.9 Å, V₂ at 1.7 Å, V at 2.2 Å", "on_the_relaxed_bare_face": "each element's outermost atom lies at a depth of 0.0 Å for V and 0.4 Å for S", "note": "The lattice lengths are the unstrained crystal's, and the bare levels the strained film's.", "bare_work_function_eV": 3.63}, "fit": "2 cells of V₃S(100) on 10 of WN(10-10), with [001] along [1-211], in 82.2 Å² and 196 atoms; the film is strained by −0.3% and −2.9% in the plane and +1.9% along its normal", "values": {"work_of_separation_J_per_m2": 3.37, "shortest_distance_across_A": 2.0, "contact_potential_eV": -1.45}, "standard_errors": {}, "definitions": {"work_of_separation_J_per_m2": "The energy to part the interface into two relaxed slabs, with the film still strained.", "shortest_distance_across_A": "The shortest distance between an atom of the substrate and one of the film.", "contact_potential_eV": "The film's work function less the substrate's, on the bare faces that join."}, "search": ["the learned potential PET-MAD, with D3's dispersion, relaxed 30 placings of 3 pairs of endings, and has a work of separation of 3.34 J/m² for this one", "WN ends, before relaxing and in one cell of its face, in N, W at 0.8 Å, N at 2.5 Å", "V₃S ends, before relaxing and in one cell of its face, in V₂, V₂S₂ at 0.9 Å, V₂ at 1.7 Å, V at 2.2 Å"], "other_endings": ["in the same DFT with V₃S ending in V, V₂S at 0.6 Å, V₂S at 1.4 Å, V at 2.0 Å, which ranks 0.35 J/m² behind: contact potential −1.53 eV and work of separation 3.03 J/m², with a bare work function of 3.54 eV for V₃S and V–N nearest across (its joined cell's furthest atom, of V, moved 0.90 Å; less sure, for a slab that may have changed form)", "in the same DFT with V₃S ending in V₂S, V at 0.7 Å, V₂ at 1.1 Å, V₂S₂ at 2.0 Å, which ranks 0.45 J/m² behind: contact potential −1.31 eV and work of separation 2.90 J/m², with a bare work function of 3.77 eV for V₃S and V–N nearest across (its joined cell's furthest atom, of S, moved 0.73 Å; less sure, for a slab that may have changed form)"], "bonding": "shortest distance across 2.00 Å (V–N, the film's atom first); contacts within 1.17 times their covalent radii and 0.7 Å of both atoms' shortest: V–N 19.5 per nm² at 2.00–2.31 Å, V–W 6.1 per nm² at 2.64–2.78 Å", "structure": {"cell_A": [[-8.535, 2.888, 0.0], [-2.845, -8.663, 0.0], [0.0, 0.0, 38.4]], "symbols": "W N W N W N W N W N W N W N W N W N W N W N W N W N W N W N W N W N W N W N W N W N W N W N W N W N W N W N W N W N W N W N W N W N W N W N W N W N W N W N W N W N W N W N W N W N W N W N W N W N W N V V V S S V V V V V V V S S V V V V V S S V V V V V V V S S V V V V V S S V V V V V V V S S V V V V V S S V V V V V V V S S V V V V V S S V V V V V V V S S V V V V V S S V V V V V V V S S V V", "substrate_atoms": 100, "positions_from_the_learned_potential_A": [[-8.53, -5.78, 6.5], [-7.11, -4.33, 7.22], [-7.11, -5.78, 8.87], [-5.69, -4.33, 9.71], [-8.53, -5.78, 11.35], [-7.11, -4.33, 12.17], [-7.1, -5.77, 13.79], [-5.69, -4.33, 14.55], [-8.52, -5.73, 16.24], [-7.05, -4.31, 17.0], [-8.53, -2.89, 6.5], [-7.11, -1.45, 7.22], [-7.11, -2.89, 8.87], [-5.69, -1.44, 9.71], [-8.53, -2.89, 11.35], [-7.11, -1.44, 12.17], [-7.12, -2.88, 13.79], [-5.69, -1.46, 14.54], [-8.54, -2.86, 16.3], [-7.01, -1.49, 16.97], [-8.53, -0.0, 6.5], [-7.11, 1.44, 7.22], [-7.11, -0.0, 8.87], [-5.69, 1.45, 9.71], [-8.53, 0.0, 11.35], [-7.11, 1.44, 12.17], [-7.1, 0.01, 13.8], [-5.68, 1.48, 14.59], [-8.51, -0.03, 16.27], [-7.03, 1.58, 17.04], [-5.69, -5.78, 6.5], [-4.27, -4.33, 7.22], [-4.27, -5.78, 8.87], [-2.85, -4.33, 9.71], [-5.69, -5.78, 11.35], [-4.27, -4.33, 12.17], [-4.28, -5.79, 13.81], [-2.85, -4.34, 14.63], [-5.69, -5.76, 16.23], [-4.36, -4.32, 17.01], [-5.69, -2.89, 6.5], [-4.27, -1.45, 7.22], [-4.27, -2.89, 8.87], [-2.85, -1.44, 9.71], [-5.69, -2.89, 11.35], [-4.27, -1.44, 12.17], [-4.27, -2.9, 13.78], [-2.85, -1.48, 14.6], [-5.68, -2.9, 16.19], [-4.33, -1.47, 16.96], [-5.69, -0.0, 6.5], [-4.27, 1.44, 7.22], [-4.27, -0.0, 8.87], [-5.69, -7.22, 9.71], [-5.69, 0.0, 11.35], [-4.27, 1.44, 12.17], [-4.28, -0.01, 13.79], [-5.7, -7.24, 14.59], [-5.69, -0.02, 16.2], [-7.11, -7.22, 17.03], [-2.84, -5.78, 6.5], [-9.96, -1.45, 7.22], [-9.96, -2.89, 8.87], [-8.54, -1.44, 9.71], [-2.84, -5.78, 11.35], [-1.42, -4.33, 12.17], [-9.97, -2.89, 13.84], [-8.53, -1.44, 14.63], [-2.87, -5.76, 16.3], [-9.96, -1.46, 17.19], [-2.84, -2.89, 6.5], [-1.42, -1.45, 7.22], [-1.42, -2.89, 8.87], [-8.54, 1.45, 9.71], [-2.84, -2.89, 11.35], [-1.42, -1.44, 12.17], [-1.42, -2.89, 13.84], [-8.52, 1.46, 14.63], [-2.84, -2.93, 16.29], [-1.37, -1.58, 17.03], [-2.84, -0.0, 6.5], [-4.27, -7.22, 7.22], [-1.42, -0.0, 8.87], [-2.85, -7.22, 9.71], [-2.84, 0.0, 11.35], [-4.27, -7.22, 12.17], [-1.44, -0.01, 13.81], [-2.86, -7.22, 14.65], [-2.86, -0.05, 16.23], [-4.35, -7.34, 17.06], [-8.53, 2.89, 6.5], [-9.96, -4.33, 7.22], [-9.96, -5.78, 8.87], [-8.54, -4.33, 9.71], [-11.38, -5.78, 11.35], [-9.96, -4.33, 12.17], [-9.94, -5.76, 13.8], [-8.53, -4.29, 14.62], [-0.0, -0.0, 16.32], [-10.0, -4.2, 17.08], [-0.0, -0.01, 31.9], [-2.87, -5.74, 31.09], [-3.99, -0.93, 31.46], [-2.15, 0.64, 31.7], [-1.48, -3.81, 30.95], [-5.47, -5.96, 30.65], [-1.7, -1.35, 30.45], [-3.65, -3.32, 30.09], [-3.62, -7.51, 29.59], [-3.44, 0.37, 29.53], [-9.52, -0.12, 28.65], [-10.3, -2.53, 28.95], [-2.91, -1.71, 28.48], [-4.1, -5.31, 28.94], [-1.23, -0.3, 27.8], [-5.79, -6.62, 27.93], [-3.6, -3.6, 27.39], [-3.72, -0.48, 26.72], [-3.25, -6.32, 26.98], [-1.5, -4.46, 26.76], [-4.92, -7.64, 26.04], [-1.92, -2.26, 26.01], [-5.2, -5.05, 25.78], [-2.84, -8.5, 25.38], [-4.32, -2.45, 24.93], [-2.79, -4.7, 24.82], [-4.55, -6.65, 23.9], [-2.51, -0.41, 24.12], [-10.75, -3.88, 23.83], [-9.1, 1.13, 24.2], [-4.82, -3.91, 23.02], [-2.25, -3.1, 23.21], [-0.05, -0.01, 22.71], [-2.94, -5.56, 21.97], [-4.0, -1.33, 22.32], [-2.22, 0.59, 22.06], [-1.39, -3.94, 21.16], [-5.44, -5.9, 21.26], [-1.74, -1.5, 21.16], [-3.65, -3.54, 20.61], [-3.55, -7.59, 20.35], [-3.6, 0.3, 20.25], [-1.26, -2.91, 18.73], [-10.17, -2.91, 18.81], [-3.18, -1.72, 19.34], [-3.95, -5.52, 19.48], [-1.43, -0.29, 18.58], [-5.79, -6.9, 18.58], [-4.27, 1.44, 31.9], [-7.14, -4.29, 31.09], [-8.25, 0.52, 31.46], [-6.42, 2.09, 31.7], [-5.74, -2.37, 30.95], [-9.74, -4.51, 30.65], [-5.97, 0.09, 30.45], [-7.92, -1.88, 30.09], [-7.88, -6.07, 29.59], [-7.7, 1.82, 29.53], [-5.25, -1.56, 28.65], [-6.03, -3.98, 28.95], [-7.18, -0.26, 28.48], [-8.37, -3.87, 28.94], [-5.5, 1.14, 27.8], [-10.06, -5.17, 27.93], [-7.87, -2.16, 27.39], [-7.98, 0.96, 26.72], [-7.52, -4.88, 26.98], [-5.77, -3.02, 26.76], [-9.19, -6.2, 26.04], [-6.19, -0.82, 26.01], [-9.47, -3.61, 25.78], [-7.11, -7.06, 25.38], [-8.58, -1.01, 24.93], [-7.05, -3.26, 24.82], [-8.82, -5.21, 23.9], [-6.78, 1.03, 24.12], [-6.48, -5.32, 23.83], [-4.84, -0.31, 24.2], [-9.08, -2.46, 23.03], [-6.51, -1.65, 23.2], [-4.32, 1.44, 22.7], [-7.21, -4.1, 21.96], [-8.25, 0.11, 22.33], [-6.5, 2.01, 22.06], [-5.65, -2.48, 21.13], [-9.7, -4.45, 21.3], [-5.99, -0.06, 21.09], [-7.91, -2.03, 20.6], [-7.87, -6.15, 20.32], [-7.92, 1.74, 20.27], [-5.56, -1.45, 18.62], [-5.86, -4.38, 18.68], [-7.46, -0.22, 19.26], [-8.2, -4.03, 19.54], [-5.61, 1.14, 18.55], [-9.99, -5.47, 18.63]], "relaxed_positions_A": [[-8.53, -5.78, 6.5], [-7.11, -4.33, 7.22], [-7.11, -5.78, 8.87], [-5.69, -4.33, 9.71], [-8.53, -5.78, 11.35], [-7.11, -4.33, 12.17], [-7.1, -5.77, 13.82], [-5.69, -4.32, 14.55], [-8.53, -5.74, 16.25], [-7.07, -4.32, 17.02], [-8.53, -2.89, 6.5], [-7.11, -1.45, 7.22], [-7.11, -2.89, 8.87], [-5.69, -1.44, 9.71], [-8.53, -2.89, 11.35], [-7.11, -1.44, 12.17], [-7.12, -2.88, 13.79], [-5.69, -1.47, 14.54], [-8.54, -2.86, 16.31], [-7.02, -1.49, 17.02], [-8.53, -0.0, 6.5], [-7.11, 1.44, 7.22], [-7.11, -0.0, 8.87], [-5.69, 1.45, 9.71], [-8.53, 0.0, 11.35], [-7.11, 1.44, 12.17], [-7.11, 0.01, 13.81], [-5.68, 1.48, 14.6], [-8.51, -0.03, 16.27], [-7.05, 1.54, 17.07], [-5.69, -5.78, 6.5], [-4.27, -4.33, 7.22], [-4.27, -5.78, 8.87], [-2.85, -4.33, 9.71], [-5.69, -5.78, 11.35], [-4.27, -4.33, 12.17], [-4.27, -5.79, 13.82], [-2.85, -4.33, 14.64], [-5.69, -5.76, 16.25], [-4.36, -4.3, 17.05], [-5.69, -2.89, 6.5], [-4.27, -1.45, 7.22], [-4.27, -2.89, 8.87], [-2.85, -1.44, 9.71], [-5.69, -2.89, 11.35], [-4.27, -1.44, 12.17], [-4.26, -2.9, 13.79], [-2.84, -1.5, 14.62], [-5.69, -2.9, 16.23], [-4.34, -1.46, 16.99], [-5.69, -0.0, 6.5], [-4.27, 1.44, 7.22], [-4.27, -0.0, 8.87], [-5.69, -7.22, 9.71], [-5.69, 0.0, 11.35], [-4.27, 1.44, 12.17], [-4.28, -0.01, 13.81], [-5.7, -7.25, 14.6], [-5.7, -0.02, 16.23], [-7.12, -7.22, 17.09], [-2.84, -5.78, 6.5], [-9.96, -1.45, 7.22], [-9.96, -2.89, 8.87], [-8.54, -1.44, 9.71], [-2.84, -5.78, 11.35], [-1.42, -4.33, 12.17], [-9.98, -2.89, 13.85], [-8.53, -1.46, 14.64], [-2.87, -5.75, 16.3], [-9.96, -1.46, 17.22], [-2.84, -2.89, 6.5], [-1.42, -1.45, 7.22], [-1.42, -2.89, 8.87], [-8.54, 1.45, 9.71], [-2.84, -2.89, 11.35], [-1.42, -1.44, 12.17], [-1.41, -2.89, 13.85], [-8.51, 1.45, 14.63], [-2.84, -2.92, 16.3], [-1.37, -1.55, 17.08], [-2.84, -0.0, 6.5], [-4.27, -7.22, 7.22], [-1.42, -0.0, 8.87], [-2.85, -7.22, 9.71], [-2.84, 0.0, 11.35], [-4.27, -7.22, 12.17], [-1.46, -0.02, 13.81], [-2.87, -7.22, 14.64], [-2.85, -0.03, 16.24], [-4.33, -7.31, 17.09], [-8.53, 2.89, 6.5], [-9.96, -4.33, 7.22], [-9.96, -5.78, 8.87], [-8.54, -4.33, 9.71], [-11.38, -5.78, 11.35], [-9.96, -4.33, 12.17], [-9.93, -5.76, 13.81], [-8.54, -4.27, 14.63], [-0.0, 0.0, 16.32], [-10.01, -4.21, 17.11], [0.01, -0.01, 32.0], [-2.86, -5.74, 31.19], [-3.98, -0.93, 31.56], [-2.14, 0.64, 31.8], [-1.47, -3.81, 31.05], [-5.46, -5.96, 30.75], [-1.69, -1.35, 30.55], [-3.64, -3.32, 30.19], [-3.61, -7.51, 29.69], [-3.42, 0.38, 29.63], [-9.51, -0.12, 28.75], [-10.29, -2.53, 29.05], [-2.9, -1.71, 28.58], [-4.09, -5.31, 29.04], [-1.22, -0.3, 27.9], [-5.78, -6.62, 28.04], [-3.59, -3.6, 27.49], [-3.71, -0.48, 26.82], [-3.24, -6.32, 27.08], [-1.49, -4.46, 26.86], [-4.91, -7.64, 26.14], [-1.91, -2.26, 26.12], [-5.19, -5.05, 25.88], [-2.83, -8.5, 25.48], [-4.31, -2.45, 25.03], [-2.78, -4.7, 24.92], [-4.54, -6.65, 24.0], [-2.5, -0.41, 24.22], [-10.74, -3.87, 23.93], [-9.09, 1.13, 24.3], [-4.79, -3.92, 23.14], [-2.23, -3.08, 23.3], [-0.01, -0.0, 22.8], [-2.94, -5.54, 22.09], [-3.99, -1.36, 22.39], [-2.18, 0.61, 22.14], [-1.37, -3.97, 21.25], [-5.44, -5.85, 21.32], [-1.72, -1.48, 21.24], [-3.59, -3.54, 20.66], [-3.56, -7.57, 20.39], [-3.58, 0.32, 20.31], [-1.27, -2.92, 18.73], [-10.17, -2.87, 18.78], [-3.14, -1.71, 19.42], [-3.97, -5.49, 19.54], [-1.39, -0.28, 18.63], [-5.78, -6.91, 18.63], [-4.26, 1.44, 32.0], [-7.13, -4.29, 31.19], [-8.24, 0.52, 31.56], [-6.41, 2.09, 31.8], [-5.73, -2.37, 31.05], [-9.73, -4.51, 30.75], [-5.96, 0.1, 30.55], [-7.91, -1.88, 30.19], [-7.87, -6.07, 29.69], [-7.69, 1.82, 29.63], [-5.24, -1.56, 28.75], [-6.02, -3.98, 29.05], [-7.17, -0.26, 28.58], [-8.36, -3.87, 29.04], [-5.48, 1.14, 27.9], [-10.05, -5.17, 28.04], [-7.86, -2.16, 27.49], [-7.97, 0.97, 26.82], [-7.51, -4.87, 27.08], [-5.76, -3.01, 26.86], [-9.18, -6.19, 26.14], [-6.18, -0.81, 26.12], [-9.46, -3.61, 25.88], [-7.1, -7.06, 25.48], [-8.57, -1.0, 25.03], [-7.04, -3.26, 24.92], [-8.81, -5.2, 24.0], [-6.77, 1.03, 24.22], [-6.47, -5.32, 23.93], [-4.83, -0.31, 24.3], [-9.05, -2.47, 23.15], [-6.5, -1.64, 23.29], [-4.27, 1.44, 22.79], [-7.22, -4.1, 22.09], [-8.24, 0.09, 22.41], [-6.45, 2.04, 22.14], [-5.64, -2.54, 21.23], [-9.71, -4.41, 21.36], [-5.97, -0.05, 21.2], [-7.87, -2.04, 20.65], [-7.86, -6.12, 20.35], [-7.88, 1.76, 20.35], [-5.57, -1.47, 18.66], [-5.86, -4.35, 18.69], [-7.41, -0.22, 19.34], [-8.24, -4.0, 19.61], [-5.61, 1.17, 18.59], [-10.0, -5.46, 18.67]], "largest_force_eV_per_A": 0.036}, "notes_on_the_results": {"warnings": ["In the joined cell, through much of the slab of V₃S, some distances between neighbours have changed by about 0.4 Å beyond any strain, so it may no longer have the structure that is named."]}, "run_times": ["structure search with the learned potential PET-MAD and D3 (196 atoms): 351 s on 16 vCPUs (AMD EPYC).", "r²SCAN+rVV10 relaxation of a slab in our DFT code, 7 runs (96 to 196 atoms): 156 to 1,132 s each on 16 vCPUs (Intel Xeon).", "r²SCAN+rVV10 single point of a slab in our DFT code, 3 runs (196 atoms): 254 to 639 s each on 60 vCPUs (AMD EPYC, Intel Xeon).", "r²SCAN+rVV10 single point of a slab in our DFT code, 4 runs (96 to 100 atoms): 86 to 327 s each on 16 vCPUs (Intel Xeon)."]}